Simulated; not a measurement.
{"formula": "CdZn2Cl6", "space_group": "C2/c", "property": "Bader charges", "method": {"name": "r²SCAN+rVV10, with Bader's analysis of the density", "program": "our DFT code", "known_error": "In our tests on over 100 crystals, our DFT code's and VASP's mean charges of an element differed by 0.01 e in the median, and by about 0.3 e at most, in perchlorates, where our DFT code's match a calculation with all the electrons."}, "notes": ["A Bader charge is not an oxidation state: in a salt it's usually smaller, and in an alloy it also counts how the atoms share the space.", "Our own script averages the atoms' charges, and gives any maximum of the density on a bond between two like atoms of a non-metal or metalloid to those atoms.", "The remaining notes are on the crystal's structure and ground state.", "The gap of a halide in r²SCAN+rVV10 is typically 25 to 35% too narrow, by our tests."], "values": {"mean_charges_e": {"Cd": 1.22, "Zn": 1.17, "Cl": -0.59}, "mean_basin_volumes_Å3": {"Cd": 16.7, "Zn": 12.2, "Cl": 30.6}}, "structure": {"cell": {"a": 12.921, "b": 10.903, "c": 7.086, "beta": 109.69}, "sites": [["Cd", "4e", 0, 0.0896, 0.25], ["Zn", "8f", 0.2566, 0.0311, 0.2315], ["Cl", "8f", 0.1078, 0.1012, 0.6521], ["Cl", "8f", 0.1318, 0.497, 0.9481], ["Cl", "8f", 0.1597, 0.2072, 0.2027]], "relaxed_in": "r²SCAN+rVV10", "starting_structure": "a calculated one from the Alexandria database"}, "ground_state": {"method": "r²SCAN+rVV10", "program": "our DFT code", "energy_above_hull_meV_per_atom": 42, "magnetic_order": "none"}, "notes_on_the_results": {"notes": ["The basins leave out 4% of the cell, where the density is under 0.001 electrons per bohr³."]}, "run_times": {"this_property": ["Our DFT code, r²SCAN+rVV10 single point with Bader charges (18 atoms, 105 k-points): 19 s on 16 vCPUs (Intel Xeon)."]}}